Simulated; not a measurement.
{"formula": "Sc2Cu2Sn", "space_group": "P4/mbm", "property": "electric field gradients and quadrupole couplings", "method": {"name": "r²SCAN", "program": "dft", "known_error": "In our tests on 74 crystals, 83 quadrupole couplings of various elements lay typically 10% from the measured ones, and within 25% four times in five, though small ones can be far off."}, "notes": ["The gradients are for atoms at rest. Vzz is the tensor's principal value of largest size. A coupling is the size of eQVzz/h, for the isotope's tabulated quadrupole moment Q (Stone, IAEA, INDC(NDS)-0833, 2021).", "Spin–orbit coupling is left out, which can move the gradients at and beside Sn. In our tests it moved some heavy elements' by next to nothing, and Bi's in Bi₂Se₃ by over half."], "caution": "Some of these results are doubtful; see the notes after them.", "values": {"sites": {"Sc": {"Vzz_1e21_V_per_m2": -3.23, "asymmetry": 0.44, "isotope": "45Sc", "quadrupole_coupling_size_MHz": 17.2, "highest_NQR_line_MHz": 3.6}, "Cu": {"Vzz_1e21_V_per_m2": -3.04, "asymmetry": 0.47, "Vzz_axis": "at right angles to c (towards a neighbouring Cu)", "isotope": "63Cu", "quadrupole_coupling_size_MHz": 16.2, "highest_NQR_line_MHz": 8.37}, "Sn": {"Vzz_1e21_V_per_m2": 10.4, "asymmetry": 0.0}}}, "structure": {"cell": {"a": 7.109, "c": 3.53}, "sites": [["Sc", "4g", 0.1671, 0.6671, 0], ["Cu", "4h", 0.3767, 0.8767, 0.5], ["Sn", "2b", 0, 0, 0.5]], "relaxed_in": "r²SCAN", "starting_structure": "a calculated one from the Open Quantum Materials Database"}, "ground_state": {"method": "r²SCAN", "program": "dft", "energy_above_hull_meV_per_atom": 25, "magnetic_order": "none"}, "notes_on_the_results": {"notes": ["By Löwdin's projections, Cu's d orbitals hold 9.69 electrons, and dxy + dx²−y² − (dxz + dyz)/2 − dz² is 0.00, with z along the axis of Vzz. These counts move charge from anions to cations, so they compare only between sites with like neighbours, and to about 0.03 electron. A positive imbalance makes Vzz more positive, but uneven p orbitals, which aren't counted, often outweigh it.", "At Sc and Sn, a coarser mesh of k-points may change the gradient by up to a quarter, or by 0.04 × 10²¹ V/m² where it is small."]}, "run_times": {"this_property": ["r²SCAN single point with electric field gradients, 2 runs (10 atoms): 12 s (2,048 k-points) and 12 s (1,078 k-points) on 16 vCPUs (AMD EPYC).", "r²SCAN single point (10 atoms, 504 k-points): 31 s on 4 vCPUs (AMD EPYC).", "Together these used 8.5 vCPU-minutes."]}}